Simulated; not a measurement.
{"material": "amorphous SiO₂/largely crystalline HfO₂ with an oxide layer of 75% Sr and 25% Te", "family": "dipole layers between amorphous silica and largely crystalline hafnia", "design": {"dopant": "Te", "codopant": "Sr", "share": 75}, "added_cations_1e14_per_cm2": {"Sr": 5.44, "Te": 1.81}, "method": "Learned potentials made this structure. NEP89 quenched the two films, and PET-MAD relaxed them, and then, with every mass set to 25 u, melted the middle of the stack at 5000 K, held it at 3200 K for 4.5 ps, cooled it to 1400 K in 9 ps and then to 100 K, and relaxed it. r²SCAN at 500 eV (PAW, Γ point, dipole correction) then relaxed it for up to 12 steps, towards 0.12 eV/Å. Atoms tagged 0 stayed where the potentials put them, and those tagged 2 moved as one body. The undoped stacks' and crystalline oxides' values were calculated beforehand in the DFT code, with the same PAW files. A threshold shift is the vacuum step of a blank, which is the same stack with a layer of HfO₂, less this stack's.", "check_against_measurements": "This method missed its check: for six elements, differences between mean shifts were 0.32 V off, where 0.25 was allowed and predicting no change gives 0.44. That supports a large change's direction, and not its size. The other quantities are unchecked. Measured with Sr alone, in other stacks: the most negative of five caps of unknown dose (Kirsch et al., Applied Physics Letters, 2008), whose shifts were 0.25 to 0.6 V in size (Sivasubramani et al., VLSI Symposium 2007). No measured shift was compared for Te.", "limits": "There is no silicon channel, gate metal or fixed charge, and the layer was put at the interface by hand. The potentials have no explicit long-range electrostatics. PET-MAD's energies favour large dipoles more than r²SCAN's do, so it probably exaggerates differences between layers. The slab's free faces can set its gap. The melt's height is fixed by an assumed volume for each oxide, which the added thickness mostly repeats.", "note": "This is one small glass. Its step scatters from glass to glass by 0.6 to 1.2 V, depending on the layer, so only the mean of many is a prediction. A state's shares are as the DFT code divides it among the atoms, and another division would give other shares.", "zero_of_the_shifts": "The blank only adds HfO₂ to HfO₂, which should shift nothing, yet its vacuum step lies 0.26 ± 0.05 V from that of the stack with no layer, for an unknown cause. So the zero of these shifts is unsure by about that much, and those from the blank were mostly more negative than the measured ones.", "threshold_shift_of_all_cells_V": {"mean": -1.175, "standard_error": 0.09, "cells": 128, "mean_from_the_stack_with_no_layer": -0.911}, "r2SCAN": {"vacuum_step_hafnia_less_silica_eV": 0.533, "slab_gap_eV": 3.107, "highest_filled_state_shares": {"Si": 0.0, "O": 0.96, "Hf": 0.04, "Te": 0.0, "Sr": 0.0}, "lowest_empty_state_shares": {"Si": 0.04, "O": 0.52, "Hf": 0.0, "Te": 0.42, "Sr": 0.02}, "threshold_shift_V": -2.227, "largest_force_left_eV_per_angstrom": 0.425, "dopants": {"Sr": {"effective_coordination_number": 5.26, "oxygen_bond_angstrom": 2.504, "share_of_its_oxygens_on_Si": 0.52, "share_of_its_oxygens_on_Hf": 0.52}, "Te": {"effective_coordination_number": 3.48, "oxygen_bond_angstrom": 1.936, "share_of_its_oxygens_on_Si": 0.57, "share_of_its_oxygens_on_Hf": 0.0}}, "Si_O_Si_bridges": 41, "oxygens_on_one_Si": 14, "O_O_bonds": 0}, "structure_from_the_learned_potentials": {"cell_angstrom": [10.5, 10.5, 29.0], "elements": "Si O O O O O Si O O O O O Si Si O Si O O O Si O O O Si O Si Si Si O O Si Si O Si Si Si O O O Si Si O Si O O Si O O O O O Si O Si O O O O Si O Si O Si O O O O O O O O O O O O O O O Hf Hf O O O O O Hf Hf Hf Hf O O O O O O O Hf O Hf Hf O Hf O Hf Hf O O O O O Hf O O O O O O Hf O O O Hf O O Hf Hf O Hf O O Hf O Hf Hf O Hf O O O O O O Hf Hf O O O Te Te Sr Sr O O Sr Sr O O Sr O O Sr O", "tags": "110111110011111110000100100001110110001000001000001010101010001011100111111222121221212111212211212222212221112112122112121111122212212211122211111111111111111111", "positions_angstrom": [[9.865, 2.508, 11.476], [1.465, 5.467, 12.977], [5.498, 1.942, 7.596], [5.42, 4.843, 13.246], [5.908, 2.606, 11.466], [3.658, 7.999, 9.605], [2.53, 6.92, 9.194], [4.788, 1.882, 14.738], [8.62, 5.064, 6.496], [3.021, 6.167, 7.803], [3.574, 1.629, 12.336], [6.727, 0.662, 13.29], [5.639, 4.25, 11.743], [5.812, 0.445, 14.616], [4.106, 4.047, 11.106], [1.366, 0.072, 15.529], [6.75, 5.142, 11.019], [2.45, 4.68, 5.594], [6.457, 4.384, 7.825], [3.416, 8.642, 6.057], [3.221, 0.674, 7.236], [8.317, 5.708, 9.042], [1.993, 8.897, 6.853], [6.089, 3.212, 6.774], [8.84, 6.992, 18.121], [8.752, 9.887, 7.118], [2.376, 6.126, 6.288], [6.188, 8.374, 7.608], [5.011, 3.895, 5.77], [3.926, 1.643, 9.74], [2.104, 6.57, 12.014], [4.28, 2.411, 11.11], [9.232, 0.253, 5.819], [8.373, 5.22, 10.596], [1.209, 4.011, 13.595], [0.744, 7.982, 7.38], [3.233, 3.182, 7.589], [9.786, 8.64, 7.291], [1.092, 7.633, 8.906], [7.53, 5.58, 7.612], [8.826, 3.444, 6.398], [0.48, 1.343, 7.436], [0.002, 1.269, 5.877], [3.533, 9.895, 5.027], [2.191, 6.012, 10.493], [3.462, 3.5, 5.99], [7.404, 2.807, 5.926], [4.726, 8.61, 6.991], [8.807, 0.345, 8.438], [3.287, 2.171, 5.083], [5.884, 7.482, 13.402], [3.953, 1.818, 8.138], [8.912, 3.714, 10.916], [2.821, 0.724, 5.63], [3.681, 6.772, 12.504], [9.991, 2.781, 5.47], [0.597, 3.07, 12.396], [9.069, 2.975, 7.94], [4.761, 6.338, 13.684], [6.768, 6.92, 7.19], [9.789, 1.638, 8.497], [0.836, 6.633, 6.45], [3.351, 1.96, 13.955], [7.237, 9.408, 6.944], [7.064, 0.217, 15.645], [10.304, 1.809, 10.029], [9.089, 1.386, 12.338], [3.229, 7.18, 5.376], [1.272, 0.677, 5.116], [9.121, 6.261, 11.543], [1.391, 7.94, 12.388], [6.286, 8.744, 9.168], [0.874, 1.725, 19.77], [8.814, 5.29, 20.224], [8.893, 1.816, 20.367], [10.029, 5.366, 23.924], [1.972, 5.372, 23.963], [7.54, 3.624, 22.155], [9.776, 3.628, 16.452], [0.824, 0.117, 23.544], [8.991, 0.368, 18.27], [10.066, 3.616, 21.966], [1.973, 8.866, 23.963], [8.826, 8.946, 20.34], [4.773, 5.378, 23.905], [10.117, 0.061, 19.831], [3.404, 8.871, 22.428], [10.366, 3.671, 19.731], [4.94, 3.573, 19.786], [5.921, 8.805, 19.584], [4.775, 1.877, 23.906], [0.744, 8.563, 19.48], [10.066, 7.118, 21.967], [4.814, 7.123, 21.946], [3.477, 8.693, 20.389], [6.1, 1.918, 20.208], [8.657, 5.374, 22.451], [3.491, 7.058, 18.337], [8.656, 1.874, 22.451], [0.824, 7.119, 23.545], [7.542, 7.126, 22.155], [6.064, 0.126, 23.538], [4.773, 8.875, 23.902], [2.403, 1.89, 18.414], [0.825, 3.618, 23.546], [2.286, 0.118, 22.145], [4.813, 3.621, 21.95], [2.249, 0.844, 14.31], [3.495, 0.18, 18.306], [3.552, 5.517, 20.362], [6.066, 3.625, 23.538], [0.332, 4.34, 14.876], [8.881, 3.446, 18.392], [7.213, 5.376, 23.968], [3.558, 1.928, 20.279], [2.288, 3.621, 22.148], [10.029, 8.874, 23.923], [8.626, 0.618, 14.31], [6.137, 6.652, 17.806], [1.975, 1.867, 23.963], [4.734, 9.792, 14.664], [6.066, 7.126, 23.535], [6.154, 5.272, 19.966], [8.339, 4.947, 16.418], [5.131, 6.989, 19.648], [9.732, 7.165, 19.83], [0.821, 3.525, 17.911], [3.405, 1.87, 22.431], [7.216, 1.877, 23.973], [7.538, 0.127, 22.156], [7.588, 5.319, 18.332], [7.213, 8.877, 23.969], [3.404, 5.373, 22.431], [4.906, 0.098, 19.726], [2.285, 7.121, 22.144], [8.656, 8.876, 22.449], [6.198, 0.452, 18.19], [3.714, 3.386, 18.132], [6.377, 3.509, 18.124], [4.812, 0.124, 21.95], [10.033, 1.868, 23.919], [10.064, 0.114, 21.964], [2.24, 7.15, 19.807], [7.504, 1.828, 18.774], [4.187, 6.308, 15.14], [8.656, 8.776, 13.828], [1.985, 9.072, 15.548], [5.367, 7.935, 10.677], [7.854, 7.302, 12.955], [0.303, 7.665, 14.576], [4.939, 4.26, 16.271], [8.993, 2.187, 15.383], [4.97, 9.62, 11.311], [3.164, 9.479, 12.898], [4.051, 8.588, 16.644], [2.688, 3.426, 14.08], [0.768, 5.719, 19.725], [7.502, 9.01, 17.69], [1.435, 1.051, 16.778], [7.402, 8.34, 11.434], [7.184, 0.3, 10.994], [10.39, 10.302, 14.905]]}, "structure_after_r2SCAN": {"cell_angstrom": [10.5, 10.5, 29.0], "elements": "Si O O O O O Si O O O O O Si Si O Si O O O Si O O O Si O Si Si Si O O Si Si O Si Si Si O O O Si Si O Si O O Si O O O O O Si O Si O O O O Si O Si O Si O O O O O O O O O O O O O O O Hf Hf O O O O O Hf Hf Hf Hf O O O O O O O Hf O Hf Hf O Hf O Hf Hf O O O O O Hf O O O O O O Hf O O O Hf O O Hf Hf O Hf O O Hf O Hf Hf O Hf O O O O O O Hf Hf O O O Te Te Sr Sr O O Sr Sr O O Sr O O Sr O", "tags": "110111110011111110000100100001110110001000001000001010101010001011100111111222121221212111212211212222212221112112122112121111122212212211122211111111111111111111", "positions_angstrom": [[9.721, 2.382, 11.469], [1.44, 5.213, 12.864], [5.498, 1.942, 7.596], [5.314, 4.674, 13.23], [5.808, 2.468, 11.514], [3.57, 7.909, 9.637], [2.455, 6.843, 9.189], [4.596, 1.681, 14.663], [8.62, 5.064, 6.496], [3.021, 6.167, 7.803], [3.386, 1.597, 12.274], [6.569, 0.356, 13.369], [5.572, 4.122, 11.724], [5.714, 0.384, 14.778], [4.073, 3.953, 11.011], [1.174, -0.254, 15.268], [6.674, 5.022, 11.002], [2.45, 4.68, 5.594], [6.457, 4.384, 7.825], [3.416, 8.642, 6.057], [3.221, 0.674, 7.236], [8.276, 5.684, 9.072], [1.993, 8.897, 6.853], [6.089, 3.212, 6.774], [8.298, 6.283, 17.979], [8.752, 9.887, 7.118], [2.376, 6.126, 6.288], [6.188, 8.374, 7.608], [5.011, 3.895, 5.77], [3.914, 1.552, 9.714], [2.042, 6.339, 11.905], [4.186, 2.322, 11.103], [9.232, 0.253, 5.819], [8.31, 5.143, 10.624], [1.016, 3.87, 13.649], [0.744, 7.982, 7.38], [3.233, 3.182, 7.589], [9.786, 8.64, 7.291], [1.054, 7.614, 8.9], [7.53, 5.58, 7.612], [8.826, 3.444, 6.398], [0.48, 1.343, 7.436], [0.002, 1.269, 5.877], [3.533, 9.895, 5.027], [2.058, 5.819, 10.366], [3.462, 3.5, 5.99], [7.404, 2.807, 5.926], [4.726, 8.61, 6.991], [8.807, 0.345, 8.438], [3.287, 2.171, 5.083], [5.632, 7.33, 13.511], [3.953, 1.818, 8.138], [8.805, 3.613, 10.897], [2.821, 0.724, 5.63], [3.656, 6.48, 12.262], [9.991, 2.781, 5.47], [0.363, 2.904, 12.505], [9.069, 2.975, 7.94], [4.556, 6.111, 13.605], [6.768, 6.92, 7.19], [9.789, 1.638, 8.497], [0.836, 6.633, 6.45], [3.168, 1.762, 13.905], [7.237, 9.408, 6.944], [7.028, 0.56, 15.735], [10.31, 1.798, 10.021], [8.89, 1.197, 12.195], [3.229, 7.18, 5.376], [1.272, 0.677, 5.116], [9.022, 6.155, 11.63], [1.409, 7.726, 12.328], [6.216, 8.721, 9.177], [0.329, 1.014, 19.568], [8.28, 4.524, 19.997], [8.324, 1.097, 20.083], [9.483, 4.636, 23.717], [1.426, 4.642, 23.756], [6.994, 2.894, 21.948], [9.557, 3.331, 16.316], [0.278, -0.614, 23.336], [8.511, -0.404, 17.994], [9.52, 2.886, 21.759], [1.427, 8.135, 23.756], [8.29, 8.237, 20.133], [4.227, 4.648, 23.698], [9.562, -0.65, 19.622], [2.858, 8.14, 22.221], [9.786, 2.933, 19.562], [4.523, 2.835, 19.621], [5.39, 8.09, 19.374], [4.229, 1.147, 23.699], [0.206, 7.837, 19.242], [9.52, 6.388, 21.76], [4.269, 6.392, 21.739], [2.96, 7.91, 20.154], [5.643, 1.151, 19.881], [8.111, 4.644, 22.244], [2.981, 6.272, 18.022], [8.11, 1.144, 22.243], [0.278, 6.388, 23.338], [6.996, 6.396, 21.948], [5.519, -0.604, 23.331], [4.228, 8.145, 23.695], [1.913, 1.286, 18.315], [0.279, 2.887, 23.338], [1.74, -0.612, 21.938], [4.268, 2.891, 21.743], [2.16, 0.537, 14.156], [2.941, -0.477, 18.21], [3.025, 4.846, 20.153], [5.52, 2.895, 23.331], [0.19, 4.426, 14.91], [8.45, 2.703, 18.053], [6.668, 4.645, 23.761], [3.086, 1.216, 20.123], [1.742, 2.891, 21.941], [9.483, 8.144, 23.715], [8.513, 0.427, 14.208], [5.602, 5.901, 17.618], [1.43, 1.137, 23.756], [4.81, 9.604, 15.026], [5.52, 6.395, 23.328], [5.642, 4.576, 19.803], [7.956, 4.406, 16.24], [4.61, 6.275, 19.515], [9.212, 6.448, 19.661], [0.436, 3.005, 17.857], [2.859, 1.14, 22.224], [6.67, 1.147, 23.766], [6.992, -0.603, 21.949], [7.088, 4.564, 18.119], [6.668, 8.147, 23.762], [2.858, 4.643, 22.223], [4.422, -0.574, 19.55], [1.739, 6.391, 21.936], [8.11, 8.146, 22.242], [5.644, -0.346, 17.898], [3.224, 2.751, 18.07], [5.883, 2.844, 17.907], [4.267, -0.606, 21.742], [9.488, 1.137, 23.712], [9.518, -0.616, 21.757], [1.72, 6.411, 19.531], [6.994, 1.082, 18.331], [3.675, 6.177, 14.906], [8.396, 8.419, 13.985], [1.832, 8.764, 15.306], [5.275, 7.804, 10.621], [7.575, 7.061, 13.02], [0.18, 7.299, 14.376], [3.903, 4.374, 16.516], [9.258, 1.997, 14.959], [4.829, 9.426, 11.348], [3.315, 9.045, 13.19], [3.683, 8.244, 16.717], [2.419, 3.17, 14.208], [0.23, 5.027, 19.574], [7.024, 8.222, 17.516], [1.112, 0.675, 16.54], [7.222, 8.17, 11.524], [6.989, 0.144, 11.039], [10.252, 9.965, 14.559]]}, "run_times": ["melt and quench of 2 cells with the learned potential PET-MAD, 64 runs (162 atoms): 2,706 to 5,179 s each on 4 vCPUs (AMD EPYC, Intel Xeon).", "r²SCAN relaxation, 128 runs (162 atoms): 121 to 1,333 s each on 16 vCPUs (AMD EPYC, Intel Xeon).", "HSE06 single point, 4 runs (162 atoms): 609 to 1,243 s each on 16 vCPUs (AMD EPYC, Intel Xeon)."]}